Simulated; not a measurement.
{"defect": "C in place of Si", "passivant": "H", "place": "3.5 Å into the Si₀.₇₅Ge₀.₂₅ from interface 1, strained Si₀.₇₅Ge₀.₂₅(001) under SiO₂", "stack": "SiO₂ on strained Si₀.₇₅Ge₀.₂₅(001)", "series": ["H beside an impurity on one Si site of Si₀.₇₅Ge₀.₂₅ (at Si88) in a stack of SiO₂ on strained Si₀.₇₅Ge₀.₂₅(001), by the impurity"], "model": "The clean cell has 208 atoms and is 10.9 × 10.9 Å in the plane. It repeats 18 Å of Si₀.₇₅Ge₀.₂₅ and 12 Å of amorphous SiO₂, with no vacuum. In the plane the Si₀.₇₅Ge₀.₂₅ has r²SCAN's lattice constant of Si (a = 5.444 Å). The alloy is ordered, but its atoms that bond to the film's anions are all Si, and so are those that bear H. Its band edges are those of a 16-atom cell of another order, which in r²SCAN lay within 0.06 eV (about 10% of the gap) of the mean of six random 64-atom ones. The film is one small, fully bonded network of about 2.2 g/cm³, which stands in for the glass. The channel's atoms with one, two and three bonds to O number 2, 5 and 2 at interface 1, and 2, 5 and 0 at interface 2. The cell has the bonds of a model of SiO₂ on Si(001). That is one of 48 networks that were annealed by switching bonds under a model of springs, with six H atoms on chosen sorts of site. The learned potential PET-MAD relaxed the lowest, and r²SCAN chose among eight for a low energy, a clean gap, a small field in the channel and a usual density. The cell was aged until 47 anneals and pushes with PET-MAD proposed nothing that r²SCAN put 0.01 eV lower. r²SCAN then relaxed its atoms and its period. A real interface has many local structures, and this is only one. The disorder of so small a cell leaves a built-in field of about 0.5 V/nm in the film, in HSE06, which shifts its levels with depth. The alloy's order has two planes of pure Si and two of half Ge in turn, which a trend with depth will follow. The three planes beside interface 2 have no Ge.", "method": "Plane-wave PAW DFT in our DFT code, with waves that fade out about a cutoff of 510 eV and end at 561, the one k-point (¼, ¼, ¼) and 0.01 eV of Gaussian smearing. The meta-GGA r²SCAN and the screened hybrid HSE06 each relaxed all the atoms, at a fixed lattice. The learned potential PET-MAD, which knows no charge, relaxed 46 starts of the bare defect and 82 with the passivant, and proposed their forms. Rough neutral single points, and then the relaxed states' orbitals, suggested which charges could be stable with the Fermi level between about -0.2 and 1.2 eV on HSE06's scale below. No charge past ±4 was tried, nor past ±2 in a cell that differs from the clean one only by an O atom or an added H. r²SCAN relaxed the likeliest forms, and any that were built by rule, with the charge 0, −1 or −2 when bare and +1, 0, −1 or −3 with the passivant. In each charge that the bare defect or the passivated one held, it also relaxed any new form among the lowest two that another learned potential found from those forms and 32 or more distortions. For the bare and the passivated defect that search had two rounds, whose starts and forms are counted together, repeats included. The second had more and other distortions, and handed up to twice as many forms to r²SCAN. HSE06 relaxed the lowest of them, and further starts. Each charge's lowest state was then solved again with a free spin and a search for lower electronic states. A charge counts only if it stays at the defect, and its periodic images are removed by this study's own solution of Komsa and Pasquarello's model for layered dielectrics. The single points are only of the charges that HSE06 holds. So small a cell can't show a shallow level. A layer's band edges are calculated apart, in the same functional on a k-mesh, and lined up by the potential at its inner atoms. They are the bulk material's, and lack a thin layer's confinement, though a monolayer's are those of the lone sheet. A crystal's have r²SCAN's shift from spin–orbit coupling, which nothing else has, and a glass's lie in the tails of its bands. No energy has vibrations or temperature.", "known_errors": "Against 10 measured activation energies of H₂'s reaction with dangling bonds and of the H's loss, with zero-point terms, HSE06 was 0.35 eV off on average (16% of their size). That missed our marks, but beat predicting no change between like cases. The others' mean misses were: HISS 0.36 eV (17%), r²SCAN 0.39 eV (18%). At the Si and Ge of a channel, its barriers counted from H₂ in the gas were on average 0.33 eV too low (21%), and its energies to free an H atom 0.48 eV too high (18%). Some of the measured barriers count from H₂ dissolved in the oxide, which could move that first error by 0.1 eV (6%) either way. Those are all in Si, SiGe, SiC or SiO₂, and no other material's, passivant's or step's energy was checked. r²SCAN's anharmonic X–H stretches were on average 2.6% from 12 measured ones, some of them on free surfaces. That failed our check, as it did no better between like cases than predicting no change. Against 10 measured levels of dangling bonds at Si and SiC under SiO₂, HSE06 was 0.58 eV off on average (28% of the gap). That failed our check, as it did no better between like cases than predicting no change. On Si its +1/0 levels were on average 0.31 eV too low (28%), and its 0/−1 levels 0.13 eV too high (12%). On SiC those of a C adatom over a second-layer C, which may not be the measured centre, were 2.01 eV too high (62%). Against 46 measured levels of main-group defects in bulk crystals, placed in the middle of such stacks' channels, HSE06 gave a value for 43, and was 0.13 eV off on average (7% of the gap). That missed our marks, but beat predicting no change between like cases. Against 24 measured levels of transition metals placed likewise, HSE06 was 0.18 eV off on average (13% of the gap). That passed our check. Against 9 measured levels in insulators, which are less surely assigned, HSE06 gave a value for 7, and was 0.54 eV off on average (8% of the insulator's calculated gap), mostly too low. That missed our marks, but beat predicting no change between like cases. Against 36 measured valence offsets at insulators, HSE06 was 0.73 eV off on average (36% of their size), mostly too low. That missed our marks, but beat predicting no change between like cases. HSE06's isotropic hyperfine couplings were a median of 22% from 9 measured ones. That missed our marks, but beat predicting no change between like cases. A 4×4 k-mesh moved r²SCAN's formation energies of seven defects by up to 0.03 eV (about 1%) in a stack on Si that is 12 Å wide, and a Si vacancy's by 0.18 eV (about 5%) in one of 11 Å. The search for forms had one round unless the method says two, and it can miss a lower one, above all in a glass. After one round, a harder search put some charge over 0.1 eV lower in r²SCAN in 18 of 70 random defects, by 0.55 eV on average (19% of those formation energies) and up to 1.3. After two, a third round did so in 8 of 50 others, by 0.47 eV on average (23% of those formation energies) and up to 1.0. A state with fewer than two unpaired electrons had our DFT code's light search for lower electronic states, and its standard one lowered none of 180 such states. In 139 defects, VASP's r²SCAN levels on the same structures differed by 0.02 eV on average (0.8% of the first layer's HSE06 gap). In 73 cases drawn at random, a wider search from another seed found a passivated form over 0.1 eV lower in r²SCAN for 21, by up to 3.44 eV (74% of its binding energy). In 69 cases, VASP's r²SCAN binding energy on the same structures differed by 0.03 eV on average (0.5%).", "notes": ["The lone interstitial: In HSE06's charge +1 it brings the new bonds Si55–H209 and Ge61–H209. In HSE06's charge −1 it brings the new bond Si64–H209.", "Bare: Other charges were tried only in r²SCAN, which gave none that HSE06 took up. This cell can't show a shallow level.", "With the passivant: In charge +1 the atoms ended in different forms in HSE06 and r²SCAN, so part of their difference is one of structure.", "With the passivant: At a level outside the gap of Si₀.₇₅Ge₀.₂₅, one of the two charges would in time give its carrier to those bands. It stays at the defect here, since this thin cell's gap is wider or its own atoms hold it."], "conventions": "Edges, levels and orbitals count from each functional's own valence edge of Si₀.₇₅Ge₀.₂₅, where that layer comes nearest to the bare defect, though a lone interstitial inside that layer counts from the edge at its own place. A built-in field makes that edge vary with depth, which moves any energy that changes the charge. A binding energy is what it takes to remove the passivant, and a reaction energy is negative where passivation gives energy off. An energy at an edge or at mid-gap has the Fermi level there in Si₀.₇₅Ge₀.₂₅, and each defect in its lowest held charge. Atoms keep their numbers in the clean stack, added ones follow those, and z runs across the layers. Each near atom is at its periodic image nearest the defect, so a bond may cross the cell's edge. An IAO charge is an atom's charge in our DFT code's intrinsic atomic orbitals.", "band_edges_eV": {"HSE06": {"Si₀.₇₅Ge₀.₂₅": {"valence": 0.0, "conduction": 0.91}, "amorphous SiO₂": {"valence": -3.73, "conduction": 3.74}}, "HISS": {"Si₀.₇₅Ge₀.₂₅": {"valence": 0.0, "conduction": 1.17}, "amorphous SiO₂": {"valence": -4.25, "conduction": 4.29}}, "TASK": {"Si₀.₇₅Ge₀.₂₅": {"valence": 0.0, "conduction": 0.84}, "amorphous SiO₂": {"valence": -3.55, "conduction": 4.94}}, "r²SCAN": {"Si₀.₇₅Ge₀.₂₅": {"valence": 0.0, "conduction": 0.57}, "amorphous SiO₂": {"valence": -3.13, "conduction": 3.23}}, "G₀W₀ from HSE06, in the bulk crystal, on HSE06's scale, with no like correction to the defect's levels": {"known_error": "G₀W₀'s edges aren't shown to be better than the hybrids'. It has no vertex terms or vibrations, its gap of Si is 1.41 eV, or 26% over the 1.12 measured at room temperature, and a start from r²SCAN made seven crystals' gaps 6 to 15% narrower.", "Si₀.₇₅Ge₀.₂₅": {"valence": -0.55, "conduction": 0.63}}}, "binding_energy_eV": {"against a free H atom": {"with both in charge 0": {"HSE06": 2.01, "HISS": 2.1, "r²SCAN": 2.19}, "at the valence edge": {"HSE06": 2.01, "HISS": 2.13, "r²SCAN": 2.19}, "at mid-gap": {"HSE06": 2.01, "HISS": 2.1, "r²SCAN": 2.19}, "at the conduction edge": {"HSE06": 2.29, "HISS": 2.36, "r²SCAN": 2.38}}, "against interstitial H, as found at one place 8.3 Å into the Si₀.₇₅Ge₀.₂₅": {"at the valence edge, where HSE06 gives that the charge +1": {"HSE06": 0.85, "r²SCAN": 1.14}, "at mid-gap, where HSE06 gives that the charge −1": {"HSE06": 1.3, "r²SCAN": 1.35}, "at the conduction edge, where HSE06 gives that the charge −1": {"HSE06": 1.13, "r²SCAN": 1.26}}}, "reaction_energy_at_mid-gap_eV": {"exchanging atoms with H₂ molecules": {"HSE06": 0.26, "HISS": 0.16, "r²SCAN": 0.14}}, "effect on the gap of Si₀.₇₅Ge₀.₂₅": {"bare, it is neutral across the gap; with the passivant, it has a deep level in the gap": ["HSE06", "HISS", "TASK", "r²SCAN"]}, "lowest_held_charges_as_the_Fermi_level_rises_through_that_gap": {"bare": {"HSE06": ["0"], "HISS": ["0"], "TASK": ["0"], "r²SCAN": ["0"]}, "passivated": {"HSE06": ["0", "−1"], "HISS": ["+1", "0", "−1"], "TASK": ["0", "−1"], "r²SCAN": ["0", "−1"]}}, "charge_transition_levels_eV": {"bare": "No deep level was found.", "passivated": {"+1/0": {"HSE06": -0.13, "HISS": 0.02, "TASK": -0.68, "r²SCAN": -0.39}, "0/−1": {"HSE06": 0.63, "HISS": 0.92, "TASK": 0.42, "r²SCAN": 0.38}}}, "agreement_of_the_functionals": {"spread_of_the_binding_energy_at_mid-gap": "0.18 eV, or 9% of HSE06's binding energy", "all_give_the_reaction_with_the_elements_one_sign": true}, "bare_at_mid-gap_in_HSE06": [{"charge": "0", "net_spin_moment_mu_B": 0, "atoms": [{"atom": "C209", "bonds_angstrom": {"Si75": 1.993, "Si80": 1.994, "Si96": 2.015, "Ge91": 2.123}, "bond_angles_degrees": [107.3, 107.7, 107.9, 109.3, 111.5, 112.8], "iao_charge": -0.77}], "new_bonds_angstrom": {"Si75–C209": 1.99, "Si80–C209": 1.99, "Ge91–C209": 2.12, "Si96–C209": 2.02}, "largest_move_of_a_host_atom_angstrom": {"within 5 Å": 0.36, "beyond": 0.21}, "included_correction_for_periodic_images_eV": 0.0}], "passivated_in_HSE06": [{"charge": "+1", "net_spin_moment_mu_B": 0, "atoms": [{"atom": "C209", "bonds_angstrom": {"H210": 1.097, "Si80": 1.95, "Si75": 1.953, "Ge91": 2.066}, "bond_angles_degrees": [104.0, 104.2, 104.7, 113.8, 113.8, 114.7], "iao_charge": -0.78}, {"atom": "H210", "bonds_angstrom": {"C209": 1.097}, "iao_charge": 0.17}], "new_bonds_angstrom": {"Si75–C209": 1.95, "Si80–C209": 1.95, "Ge91–C209": 2.07, "C209–H210": 1.1}, "largest_move_of_a_host_atom_angstrom": {"within 5 Å": 0.94, "beyond": 0.42}, "localised_orbitals": [{"eV": 0.41, "spin": "both", "filling": 0.0, "share_on_the_near_atoms": 0.56, "largest_shares": {"Si96": 0.28, "Si82": 0.1, "Ge93": 0.06, "Si87": 0.06}}], "included_correction_for_periodic_images_eV": 0.03}, {"charge": "0", "net_spin_moment_mu_B": 1, "atoms": [{"atom": "C209", "bonds_angstrom": {"H210": 1.112, "Si80": 1.962, "Si75": 1.965, "Si96": 1.97}, "bond_angles_degrees": [102.1, 102.7, 103.2, 112.2, 115.5, 118.3], "iao_charge": -0.81}, {"atom": "H210", "bonds_angstrom": {"C209": 1.112}, "iao_charge": 0.16}, {"atom": "Ge91", "bonds_angstrom": {"Si102": 2.332, "Si81": 2.338, "Si99": 2.35}, "bond_angles_degrees": [101.6, 107.2, 122.8], "iao_charge": -0.21, "iao_charge_in_the_clean_stack": -0.21}], "new_bonds_angstrom": {"Si75–C209": 1.96, "Si80–C209": 1.96, "Si96–C209": 1.97, "C209–H210": 1.11}, "largest_move_of_a_host_atom_angstrom": {"within 5 Å": 0.41, "beyond": 0.21}, "hirshfeld_spins": {"Ge91": 0.47, "C209": 0.07}, "hyperfine_couplings_MHz": [{"atom": "Ge91", "isotope": "Ge-73", "isotropic": -94.7, "principal_values": [-150.7, -67.3, -66.2]}, {"atom": "C209", "isotope": "C-13", "isotropic": 84.0, "principal_values": [75.5, 75.6, 100.8]}, {"atom": "Si99", "isotope": "Si-29", "isotropic": -41.2, "principal_values": [-47.8, -38.9, -36.8]}, {"atom": "H210", "isotope": "H-1", "isotropic": -27.6, "principal_values": [-47.8, -47.8, 12.6]}], "localised_orbitals": [{"eV": 0.92, "spin": "down", "filling": 0.0, "share_on_the_near_atoms": 0.69, "largest_shares": {"Ge91": 0.29, "H210": 0.12, "Si81": 0.05, "C209": 0.05}}], "included_correction_for_periodic_images_eV": 0.0, "near_atoms_angstrom": {"C209": [-0.33, 0.3, -0.33], "H210": [0.33, -0.3, 0.33], "Si75": [0.96, 1.28, -1.44], "Si80": [-1.31, -1.06, -1.35], "Si96": [-1.34, 1.39, 0.97], "Ge91": [1.58, -1.58, 1.54], "Si83": [2.52, 2.57, -0.22], "Si85": [-2.64, -2.55, -0.03], "Si70": [-0.07, -2.57, -2.75], "Ge67": [2.57, 0.06, -2.77], "Si104": [-0.26, 2.89, 2.42], "Si81": [2.76, -2.74, -0.11], "Ge103": [-2.63, 0.42, 2.86], "Ge71": [-2.77, 0.12, -2.84], "Si87": [-2.85, 2.78, -0.15], "Si72": [-0.16, 2.74, -2.89], "Si99": [3.12, -0.24, 2.7], "Si102": [0.39, -3.31, 2.56], "Si92": [3.96, 1.35, 1.18]}}, {"charge": "−1", "net_spin_moment_mu_B": 0, "atoms": [{"atom": "C209", "bonds_angstrom": {"H210": 1.116, "Si80": 1.939, "Si75": 1.942, "Si96": 1.947}, "bond_angles_degrees": [98.9, 100.3, 101.4, 114.4, 116.8, 119.6], "iao_charge": -0.87}, {"atom": "H210", "bonds_angstrom": {"C209": 1.116}, "iao_charge": 0.18}], "new_bonds_angstrom": {"Si75–C209": 1.94, "Si80–C209": 1.94, "Si96–C209": 1.95, "C209–H210": 1.12}, "largest_move_of_a_host_atom_angstrom": {"within 5 Å": 0.38, "beyond": 0.28}, "localised_orbitals": [{"eV": 0.33, "spin": "both", "filling": 1.0, "share_on_the_near_atoms": 0.74, "largest_shares": {"Ge91": 0.31, "H210": 0.12, "Si99": 0.07, "C209": 0.06}}], "included_correction_for_periodic_images_eV": 0.03}], "hydrogen's_vibrations_in_r²SCAN": {"charge": "0", "stretches_with_only_that_bond's_atoms_moving_per_cm": [{"bond": "C209–H210", "length_angstrom": 1.116, "with_H": {"harmonic": 2612, "anharmonic_fundamental": 2260}, "with_D": {"harmonic": 1917, "anharmonic_fundamental": 1739}}], "harmonic_modes_of_its_H_with_all_other_atoms_held_per_cm": [906, 925, 2514], "their_zero_point_energy_eV": {"H": 0.269, "D": 0.191}}, "higher_forms_with_the_passivant": {"charge +1": {"HSE06": [{"eV_higher": 0.08, "net_spin_moment_mu_B": 0, "new_bonds_angstrom": {"Si75–C209": 1.98, "Si80–C209": 1.98, "Si96–C209": 1.99, "C209–H210": 1.1}}], "r²SCAN": [{"eV_higher": 0.03, "net_spin_moment_mu_B": 0, "new_bonds_angstrom": {"Si75–C209": 1.98, "Si80–C209": 1.98, "Si96–C209": 2.0, "C209–H210": 1.11}}, {"eV_higher": 0.34, "net_spin_moment_mu_B": 0, "new_bonds_angstrom": {"Si80–C209": 1.98, "Ge91–C209": 2.1, "Si96–C209": 1.99, "C209–H210": 1.12}}, {"eV_higher": 0.5, "net_spin_moment_mu_B": 0, "new_bonds_angstrom": {"Si75–C209": 2.01, "Si80–C209": 2.01, "Si87–H210": 1.65, "Ge91–C209": 2.14, "Si96–C209": 1.95, "Si96–H210": 1.6}, "broken_bonds_angstrom": {"Si87–Si96": 3.16}}, {"eV_higher": 0.67, "net_spin_moment_mu_B": 0, "new_bonds_angstrom": {"Si75–C209": 2.02, "Si80–C209": 2.01, "Ge91–C209": 2.07, "Ge91–H210": 1.74, "Si96–C209": 2.03, "Si102–H210": 1.59}, "broken_bonds_angstrom": {"Ge91–Si102": 3.11}}]}, "charge 0": {"HSE06": [{"eV_higher": 0.05, "net_spin_moment_mu_B": 1, "new_bonds_angstrom": {"Si75–C209": 1.94, "Si80–C209": 1.94, "Ge91–C209": 2.05, "C209–H210": 1.11}}], "r²SCAN": [{"eV_higher": 0.13, "net_spin_moment_mu_B": 1, "new_bonds_angstrom": {"Si75–C209": 1.95, "Si80–C209": 1.95, "Ge91–C209": 2.06, "C209–H210": 1.12}}, {"eV_higher": 0.53, "net_spin_moment_mu_B": 1, "new_bonds_angstrom": {"Si80–C209": 1.97, "Ge91–C209": 2.08, "Si96–C209": 1.97, "C209–H210": 1.12}}, {"eV_higher": 0.82, "net_spin_moment_mu_B": 1, "new_bonds_angstrom": {"Si80–C209": 1.98, "Ge91–C209": 2.09, "Si96–C209": 1.97, "C209–H210": 1.1}}, {"eV_higher": 1.15, "net_spin_moment_mu_B": 1, "new_bonds_angstrom": {"Si75–C209": 1.94, "Si80–C209": 1.99, "Ge91–C209": 2.14, "Si96–C209": 1.96, "Si96–H210": 1.48}, "broken_bonds_angstrom": {"Si96–Ge103": 3.18}}, {"eV_higher": 1.2, "net_spin_moment_mu_B": 1, "new_bonds_angstrom": {"Si75–C209": 1.96, "Si80–C209": 2.0, "Ge91–C209": 2.11, "Si96–C209": 2.02, "Si96–H210": 1.52}}, {"eV_higher": 1.32, "net_spin_moment_mu_B": 1, "new_bonds_angstrom": {"Si75–C209": 2.0, "Si80–C209": 2.0, "Si87–H210": 1.68, "Ge91–C209": 2.1, "Si96–C209": 1.94, "Si96–H210": 1.65}, "broken_bonds_angstrom": {"Si87–Si96": 3.3}}, {"eV_higher": 1.37, "net_spin_moment_mu_B": 1, "new_bonds_angstrom": {"Si75–C209": 1.97, "Si80–C209": 1.97, "Ge91–C209": 2.15, "Ge91–H210": 1.6, "Si96–C209": 2.02}, "broken_bonds_angstrom": {"Si81–Ge91": 2.83}}]}, "charge −1": {"r²SCAN": [{"eV_higher": 0.23, "net_spin_moment_mu_B": 0, "new_bonds_angstrom": {"Si75–C209": 1.93, "Si80–C209": 1.92, "Ge91–C209": 2.04, "C209–H210": 1.12}}, {"eV_higher": 0.59, "net_spin_moment_mu_B": 0, "new_bonds_angstrom": {"Si80–C209": 1.97, "Ge91–C209": 2.07, "Si96–C209": 1.96, "C209–H210": 1.1}}, {"eV_higher": 0.83, "net_spin_moment_mu_B": 0, "new_bonds_angstrom": {"Si75–C209": 1.96, "Si80–C209": 1.96, "Ge91–C209": 2.13, "Si96–C209": 2.07, "Si96–H210": 1.57}}, {"eV_higher": 0.86, "net_spin_moment_mu_B": 0, "new_bonds_angstrom": {"Si75–C209": 1.96, "Ge91–C209": 2.06, "Si96–C209": 1.94, "C209–H210": 1.12}}, {"eV_higher": 0.98, "net_spin_moment_mu_B": 0, "new_bonds_angstrom": {"Si75–C209": 1.94, "Si80–C209": 1.99, "Ge91–C209": 2.08, "Si96–C209": 2.07, "Si96–H210": 1.58}}, {"eV_higher": 1.33, "net_spin_moment_mu_B": 0, "new_bonds_angstrom": {"Si75–C209": 1.98, "Si80–C209": 1.99, "Ge91–C209": 2.17, "Si96–C209": 2.01, "Si102–H210": 1.59}}]}}, "charges_tried_and_not_held_with_the_passivant": {"r²SCAN": {"−3": "an electron lay in the stack's own empty states, wholly or in part"}}, "run_times": ["r²SCAN relaxation in our DFT code, 25 runs (208 to 209 atoms): 37 to 507 s each on 16 vCPUs (AMD EPYC, AMD EPYC 9755, AMD EPYC 9R45, Intel Xeon, Intel Xeon 6975P-C, Intel Xeon Platinum 8488C).", "search of the defect's forms with the learned potential PET-MAD, 6 runs (208 to 209 atoms): 122 to 276 s each on 16 vCPUs (AMD EPYC, Intel Xeon).", "r²SCAN single point with a search for lower states in our DFT code, 4 runs (208 to 209 atoms): 89 to 239 s each on 16 vCPUs (AMD EPYC, AMD EPYC 9R45, Intel Xeon 6975P-C).", "r²SCAN rough single points on the proposed forms in our DFT code, 16 runs (208 to 209 atoms): 52 to 201 s each on 16 vCPUs (AMD EPYC, AMD EPYC 9755, Intel Xeon, Intel Xeon 6975P-C).", "r²SCAN relaxation in our DFT code, 47 runs (208 to 209 atoms): 10 to 27 s each on one H100.", "relaxations with a learned potential, and not DFT, 14 runs (208 to 209 atoms): 6 to 12 s each on one shared H100.", "r²SCAN single point with a search for lower states in our DFT code, 4 runs (208 to 209 atoms): 12 to 20 s each on one H100.", "HSE06 relaxation in our DFT code, 8 runs (208 to 209 atoms): 219 to 1,357 s each on 16 vCPUs (AMD EPYC, AMD EPYC 9755, AMD EPYC 9R45, Intel Xeon, Intel Xeon 6975P-C).", "HSE06 single point with a search for lower states in our DFT code, 5 runs (208 to 209 atoms): 33 to 38 s each on one H100.", "HSE06 relaxation in our DFT code, 7 runs (208 to 209 atoms): 14 to 20 s each on one H100.", "HISS single point with a search for lower states in our DFT code, 4 runs (208 to 209 atoms): 46 to 55 s each on one H100.", "HISS single point with a search for lower states in our DFT code (208 atoms): 58 s on one H200.", "TASK single point with a search for lower states in our DFT code, 4 runs (208 to 209 atoms): 11 to 17 s each on one H100.", "TASK single point with a search for lower states in our DFT code (208 atoms): 91 s on 16 vCPUs (AMD EPYC).", "r²SCAN displacements of hydrogen in our DFT code (209 atoms): 1,136 s on 16 vCPUs (AMD EPYC 9755).", "HSE06 single point with a search for lower states in our DFT code, 3 runs (209 atoms): 539 to 1,024 s each on 32 vCPUs (AMD EPYC 9755, Intel Xeon)."]}